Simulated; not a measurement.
{"formula": "Ca3Ge(SO4)2(OH)6·3H2O", "space_group": "P6_3/mmc", "property": "elastic stiffness", "method": {"name": "r²SCAN, from the stresses under strains of about 1% with the atoms relaxed, at 0 K", "program": "dft", "known_error": "In our tests of r²SCAN on semiconductors and insulators without moments, the bulk modulus was typically 6% from the measured one (167 crystals), and the shear modulus 4%, mostly too high (57)."}, "notes": ["The constants are the independent ones, in Voigt's notation, with x along a and y in the plane of a and b.", "The first three moduli are a polycrystal's, as Hill's means of Reuss's and Voigt's bounds, and they give the sound speeds and the Debye temperature. The hydrostatic bulk modulus is a single crystal's, in the limit of zero pressure. The minimum conductivity is Cahill's estimate of what vibrations alone would carry in the same solid fully disordered, at high temperature, and isn't the crystal's.", "An elastically stable crystal can still have unstable vibrations.", "The remaining notes are on the crystal's structure and ground state.", "The gap in r²SCAN is typically 20 to 30% too narrow, by our tests."], "structure": {"cell": {"a": 8.486, "c": 10.824}, "sites": [["Ca", "6h", 0.1517, 0.3034, 0.25], ["Ge", "2a", 0, 0, 0], ["H", "12k", 0.156, 0.312, 0.5598], ["H", "12k", 0.4492, 0.8984, 0.6809], ["S", "4f", "1/3", "2/3", 0.0254], ["O", "4f", "1/3", "2/3", 0.6118], ["O", "6h", 0.508, 0.016, 0.25], ["O", "12k", 0.101, 0.202, 0.6099], ["O", "12k", 0.2382, 0.4764, 0.0685]], "relaxed_in": "r²SCAN", "starting_structure": "a measured one from the Crystallography Open Database"}, "values": {"bulk_modulus_GPa": 56.8, "shear_modulus_GPa": 31.4, "young_modulus_GPa": 79.6, "poisson_ratio": 0.27, "elastically_stable": true, "elastic_constants_GPa": {"C11": 84.7, "C12": 33.5, "C13": 37.5, "C33": 139, "C44": 34.2}, "density_g_per_cm3": 2.66, "hydrostatic_bulk_modulus_GPa": 55.3, "bulk_modulus_bounds_GPa": [55.3, 58.3], "shear_modulus_bounds_GPa": [30.8, 32.1], "universal_anisotropy_index": 0.27, "bulk_over_shear_modulus": 1.81, "young_moduli_along_x_y_z_GPa": [67.2, 67.2, 115], "linear_compressibilities_along_x_y_z_per_TPa": [7.45, 7.45, 3.18], "longitudinal_sound_speed_km_per_s": 6.09, "transverse_sound_speed_km_per_s": 3.44, "mean_sound_speed_km_per_s": 3.82, "debye_temperature_K": 535, "minimum_lattice_thermal_conductivity_W_per_m_K": 1.6}, "measured": ["Measured on Ca3Ge(SO4)2(OH)6(H2O)3 (schaurteite, P-62c): density 2.65 g/cm³ (measured specific gravity).", "Measured on Ca3Ge(OH)6(SO4)2(H2O)3 (schaurteite): density 2.64 g/cm³ (calculated from X-ray cell)."], "ground_state": {"method": "r²SCAN", "program": "dft", "energy_above_hull_meV_per_atom": 0, "magnetic_order": "none"}, "run_times": {"this_property": ["r²SCAN relaxation in a fixed cell for the elastic constants, 5 runs (70 atoms, 48 k-points): from 23 s (2 steps) to 47 s (6 steps) on 16 vCPUs (AMD EPYC), summing to 2.8 min."]}}